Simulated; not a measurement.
{"property": "core-level binding energies and their shifts (XPS)", "surface": "bare β-Ga₂O₃(010)", "species": "SiH3(NSi2H6) (trisilylamine), after a reaction on the surface. It is split into H8NSi3 (bonded to the surface's Ga and O) and H (bonded to the surface's Ga). Within the adsorbate 1 Si–H bond opened.", "structure_from": "r²SCAN+rVV10 in our DFT code relaxed it, after a search with a learned potential. That search was for the whole adsorbate and met this product on the way, so other products may lie lower, and the barrier to it wasn't calculated. In that functional it lies at -3.66 eV from the clean slab and the free adsorbate.", "series": ["Core levels of the products of the adsorption of the monoaminosilanes on bare β-Ga₂O₃(010), changing the amino group", "Core levels of the products of the adsorption of SiH3(NSi2H6) on bare oxides, changing the oxide", "Core levels of the products of the adsorption of SiH3(NSi2H6) on β-Ga₂O₃(010), changing how the surface is ended"], "slab": "The slab was cut from the bulk crystal, with 6 planes, of which the lowest 2 are held. Its back is bare and relaxed. Here its cell has 48 Ga, 72 O, 3 Si, 9 H and N in all, on 1.37 nm², which makes 0.73 of the added species per nm². The clean face is metastable, as a rearranged form of a slab of 120 atoms lies about 1.2 eV lower in r²SCAN+rVV10.", "definition": "A binding energy is the energy that takes one electron out of that atom's core shell, with the other electrons relaxed and the nuclei held, as in the main line of an X-ray photoelectron spectrum (XPS). It counts from the clean face's vacuum level, with the substrate's own lines held where they are on the clean face, as spectra are aligned in practice. A measured spectrum counts from the sample's Fermi level, and so lies several eV lower, so it's the distances between the lines here, the substrate's included, that compare with one. A shift is this line less the other, so that a positive one is a higher binding energy. Its initial-state part is the change in the depth of the shell's Kohn–Sham level without a hole, and its final-state part is the rest, which is negative where the hole is better screened. Satellites, multiplets and vibrations are left out.", "method": "Plane-wave PAW DFT in VASP 6.6.1, in r²SCAN, HSE06 and PBEsol, all on that one structure, with a cutoff of 450 eV, real-space projectors, Gaussian smearing of 0.05 eV, the Γ point, and the Coulomb kernel cut off across the vacuum. The PAW files are Ga_d, O, Si_GW, H and N_GW. Each energy is the difference of two self-consistent total energies, with and without the hole (ΔSCF). The hole is spherical and has no spin, and the rest of the core is frozen. The runs have no spin. The electron leaves the slab. Our own classical correction turns the thin slab, with a hole in every cell, into a thick solid with one hole. It treats the hole as a charge in a layered dielectric (after Komsa and Pasquarello, Phys. Rev. Lett. 110, 095505, 2013), whose permittivity is the slab's own answer to a field in r²SCAN. With a hole the bands' fillings are held, with few or no empty bands, so VASP's warnings of too few bands and of their order are expected. The energy is minimised until a step gains under 3 meV, or for at most 16 steps (twice, if those still gain over 30), in PBEsol from the ground state's orbitals, and then in each other functional from the last one's. That aims at the state which grows out of the ground state, though where the hole pulls an empty level down, electrons can drift into it. Charges are Bader's, from critic2, and count the hole's own. They're only a rough guide to a shift, since a hole makes its atom's basin swell, and the border between two atoms of one element moves easily. So a species' gain of Bader electrons overstates what the hole draws from the slab, most of all where its atom is bonded to the surface. A bond here is a distance within about 0.4 Å of the sum of two covalent radii. For H that is 0.3 Å, so a line's fragment may be named without an H that bridges to the surface.", "scale": "The calculation gives only differences, so each functional is made to match one measured line of each element, which no shift depends on: Si 2p3/2 at 107.1 eV in SiH4 gas (our estimate from the 107.3 eV that Ozaki et al., 2016 give for Si 2p, which we take for the doublet's centre); N 1s at 405.52 eV in NH3 gas (as given by Jana and Herbert, 2023); Ga 2p3/2 at 1116.4 eV from the Fermi level in gallium (as given by the X-Ray Data Booklet), with HSE06 made to match r²SCAN on GaMe3 gas instead; O 1s at 539.9 eV in H2O gas (as given by Ozaki et al., 2016). ", "known_errors": "Our lab check was on OH, water and small molecules on oxides, half of them on TiO₂. r²SCAN missed 14 measured shifts between two lines of one element in one sample by 0.30 eV on average, or 11% of their mean size (HSE06 by 0.31 eV and PBEsol by 0.29 eV), and by 1.1 at most, and had the right sign in 14 of the 14 of 0.2 eV or more. It missed 4 distances between lines of unlike elements by 0.34 eV on average, or 0.16% (HSE06 by 0.26 eV and PBEsol by 0.53 eV), and by 0.5 at most. That met our own marks. It had no case like this one, with such a species on this sort of substrate, so these values' errors may be larger. The scale of Ga is set in a metallic crystal, and carries over to other materials less well. On such scales r²SCAN's binding energies of gases were off from measurements by -0.1 to +0.1 eV for Sn, -1.2 to -0.3 eV for Ti, -1.1 to -0.3 eV for Cr, +0.3 to +0.4 eV for Fe and +0.2 to +0.9 eV for Co (at most 0.3%), and no other element was tested. A distance between such a line and another element's has that error too, and shifts between like compounds should be surer. On the molecules by which we chose the PAW files, r²SCAN's shifts differed on average from those of all-electron PySCF, whose whole core relaxes, by 0.18 eV for Si (7%; 6 molecules; 0.11 eV in the final-state part alone), 0.04 eV for N (1%; 8 molecules; 0.02 eV in the final-state part alone), 0.04 eV for Ga (2%; 4 molecules; 0.29 eV in the final-state part alone) and 0.03 eV for O (2%; 8 molecules; 0.05 eV in the final-state part alone). In tests on a few insulators and semiconductors, a line moved by 0.03 eV on average and 0.16 at most with the holes twice as far apart, at the same coverage (21 holes, in PBEsol); by 0.03 eV on average and 0.10 at most with a thicker slab (9 holes, in PBEsol); by 0.01 eV on average and 0.08 at most with a finer k-mesh (15 holes, in PBEsol); by 0.03 eV on average and 0.13 at most with a cutoff of 600 eV and exact projectors (9 holes, in r²SCAN). Between our thin slabs of one compound, the distance of the substrate's own lines from each other varies by up to about 0.4 eV (0.7 in SrTiO₃). No shift of a surface species from a free molecule was checked against measurements, and such a one also has the error of the face's vacuum level. The lines are for this coverage, and include the field of the species in the other cells. In three PBEsol tests outside metals, a quarter of the coverage moved a line by 0.14 to 0.37 eV, or 14 to 27% of the species' change to the vacuum level. A line also depends on its structure: bonds 0.02 Å shorter moved one molecule's Hf 4f by 0.22 eV.", "substrate": {"about": "Its own lines are of a hole on one atom near the clean slab's middle, which is only 4 Å under its outermost atoms, moved by their initial-state shifts to the mean of that element's atoms there.", "binding_energy_eV": {"Ga 2p3/2": {"r²SCAN": 1123.11, "HSE06": 1123.21, "PBEsol": 1122.89}, "O 1s": {"r²SCAN": 536.34, "HSE06": 536.29, "PBEsol": 536.42}}, "standard_deviation_of_those_atoms'_levels_in_r²SCAN_eV": {"Ga": 0.11, "O": 0.21}, "electronic_permittivity_in_the_slab's_middle_in_r²SCAN": 3.9, "change_of_the_vacuum_level_from_the_clean_face's_in_r²SCAN_eV": -0.9}, "lines": [{"line": "Si 2p3/2", "atom": "Si1", "which_is": "Si in H8NSi3, bonded to 2 H and N, and to O of the surface", "atoms_like_it_with_itself": 1, "bond_lengths_ang": {"H": [1.47, 1.48], "N": [1.82], "surface O": [1.64]}, "height_over_the_clean_face's_outermost_heavy_atom_ang": 1.6, "binding_energy_eV": {"r²SCAN": 107.93, "HSE06": 107.99, "PBEsol": 107.76}, "shifts": [{"from": "free SiH3(NSi2H6)'s Si bonded to 3 H and N", "eV": {"r²SCAN": 0.78, "HSE06": 0.84, "PBEsol": 0.65}, "initial-state_part_in_r²SCAN_eV": 1.96, "final-state_part_in_r²SCAN_eV": -1.18}], "in_r²SCAN": {"bader_charge_without_and_with_the_hole_e": [2.87, 2.43], "species'_gain_of_bader_electrons_with_the_hole": 0.35, "correction_for_the_hole's_images_already_included_eV": 2.45}}, {"line": "N 1s", "atom": "N2", "which_is": "N in H8NSi3, bonded to 3 Si, and to Ga of the surface", "atoms_like_it_with_itself": 1, "bond_lengths_ang": {"Si": [1.78, 1.82, 1.84], "surface Ga": [2.1]}, "height_over_the_clean_face's_outermost_heavy_atom_ang": 1.7, "binding_energy_eV": {"r²SCAN": 404.99, "HSE06": 405.07, "PBEsol": 405.03}, "shifts": [{"from": "free SiH3(NSi2H6)'s N bonded to 3 Si", "eV": {"r²SCAN": 1.12, "HSE06": 1.19, "PBEsol": 1.02}, "initial-state_part_in_r²SCAN_eV": 2.57, "final-state_part_in_r²SCAN_eV": -1.45}], "in_r²SCAN": {"bader_charge_without_and_with_the_hole_e": [-2.23, -1.72], "species'_gain_of_bader_electrons_with_the_hole": 0.26, "correction_for_the_hole's_images_already_included_eV": 2.46}}, {"line": "Si 2p3/2", "atom": "Si3", "which_is": "Si in H8NSi3, bonded to 3 H and N", "atoms_like_it_with_itself": 1, "bond_lengths_ang": {"H": [1.47, 1.47, 1.49], "N": [1.84]}, "height_over_the_clean_face's_outermost_heavy_atom_ang": 2.7, "binding_energy_eV": {"r²SCAN": 107.59, "HSE06": 107.65, "PBEsol": 107.47}, "shifts": [{"from": "free SiH3(NSi2H6)'s Si bonded to 3 H and N", "eV": {"r²SCAN": 0.44, "HSE06": 0.49, "PBEsol": 0.36}, "initial-state_part_in_r²SCAN_eV": 1.55, "final-state_part_in_r²SCAN_eV": -1.11}], "in_r²SCAN": {"bader_charge_without_and_with_the_hole_e": [2.7, 1.91], "species'_gain_of_bader_electrons_with_the_hole": 0.19, "correction_for_the_hole's_images_already_included_eV": 2.59}}, {"line": "Si 2p3/2", "atom": "Si4", "which_is": "Si in H8NSi3, bonded to 3 H and N", "atoms_like_it_with_itself": 1, "bond_lengths_ang": {"H": [1.47, 1.48, 1.5], "N": [1.78]}, "height_over_the_clean_face's_outermost_heavy_atom_ang": 2.2, "binding_energy_eV": {"r²SCAN": 107.93, "HSE06": 108.01, "PBEsol": 107.76}, "shifts": [{"from": "free SiH3(NSi2H6)'s Si bonded to 3 H and N", "eV": {"r²SCAN": 0.77, "HSE06": 0.86, "PBEsol": 0.65}, "initial-state_part_in_r²SCAN_eV": 2.14, "final-state_part_in_r²SCAN_eV": -1.37}], "in_r²SCAN": {"bader_charge_without_and_with_the_hole_e": [2.71, 2.01], "species'_gain_of_bader_electrons_with_the_hole": 0.24, "correction_for_the_hole's_images_already_included_eV": 2.49}}, {"line": "Ga 2p3/2", "atom": "Ga5", "which_is": "surface Ga bonded to 3 O, and to N of the species", "atoms_like_it_with_itself": 1, "bond_lengths_ang": {"O": [1.76, 1.83, 1.84], "species N": [2.1]}, "height_over_the_clean_face's_outermost_heavy_atom_ang": -0.2, "binding_energy_eV": {"r²SCAN": 1123.19, "HSE06": 1123.25, "PBEsol": 1122.99}, "shifts": [{"from": "the substrate's own line", "eV": {"r²SCAN": 0.08, "HSE06": 0.04, "PBEsol": 0.1}, "initial-state_part_in_r²SCAN_eV": 0.22, "final-state_part_in_r²SCAN_eV": -0.14}], "in_r²SCAN": {"bader_charge_without_and_with_the_hole_e": [1.82, 2.21], "correction_for_the_hole's_images_already_included_eV": 2.26}}, {"line": "O 1s", "atom": "O6", "which_is": "surface O bonded to 2 Ga, and to Si of the species", "atoms_like_it_with_itself": 1, "bond_lengths_ang": {"Ga": [1.98, 2.1], "species Si": [1.64]}, "height_over_the_clean_face's_outermost_heavy_atom_ang": 0.1, "binding_energy_eV": {"r²SCAN": 537.63, "HSE06": 537.58, "PBEsol": 537.62}, "shifts": [{"from": "the substrate's own line", "eV": {"r²SCAN": 1.29, "HSE06": 1.29, "PBEsol": 1.2}, "initial-state_part_in_r²SCAN_eV": 1.01, "final-state_part_in_r²SCAN_eV": 0.28}], "in_r²SCAN": {"bader_charge_without_and_with_the_hole_e": [-1.49, -0.88], "correction_for_the_hole's_images_already_included_eV": 2.31}}, {"line": "Ga 2p3/2", "atom": "Ga7", "which_is": "surface Ga bonded to H and 3 O", "atoms_like_it_with_itself": 1, "bond_lengths_ang": {"H": [1.53], "O": [1.83, 1.85, 1.98]}, "height_over_the_clean_face's_outermost_heavy_atom_ang": 0.0, "binding_energy_eV": {"r²SCAN": 1123.26, "HSE06": 1123.3, "PBEsol": 1123.07}, "shifts": [{"from": "the substrate's own line", "eV": {"r²SCAN": 0.15, "HSE06": 0.09, "PBEsol": 0.18}, "initial-state_part_in_r²SCAN_eV": 0.29, "final-state_part_in_r²SCAN_eV": -0.14}], "in_r²SCAN": {"bader_charge_without_and_with_the_hole_e": [1.64, 2.01], "correction_for_the_hole's_images_already_included_eV": 2.25}}], "agreement_of_the_functionals": {"shifts_whose_sign_they_agree_on": 5, "shifts_whose_sign_they_disagree_on": 0, "other_shifts_within_0.1_eV_of_zero_in_one_or_more": 2, "their_mean_span": "0.13 eV, or 20% of the shifts' mean size"}, "clean_face's_top_atoms'_binding_energies_in_r²SCAN_eV": ["O bonded to 2 Ga, 0.0 Å deep: 535.48", "Ga bonded to 3 O, 0.4 Å deep: 1123.61", "O bonded to 3 Ga, 0.0 Å deep: 536.66", "Ga bonded to 4 O, 0.4 Å deep: 1123.31", "Ga bonded to 6 O, 1.5 Å deep: 1123.10", "O bonded to 4 Ga, 1.7 Å deep: 536.50", "Ga bonded to 4 O, 1.5 Å deep: 1122.93", "O bonded to 3 Ga, 1.7 Å deep: 536.18"], "structure": {"about": "In Å, with z along the outward normal. The atoms with lines are numbered, and the rest of the species and the slab's nearest atoms follow.", "cell_ang": [[11.595, 0.0, 0.0], [-2.913, 11.854, 0.0], [0.0, 0.0, 22.0]], "atoms": ["Si1 0.00 0.00 0.00", "N2 0.82 -1.62 0.04", "Si3 -0.11 -2.81 1.10", "Si4 2.51 -1.63 0.61", "Ga5 0.71 -2.64 -1.79", "O6 -0.67 0.25 -1.47", "Ga7 -2.49 -0.52 -1.59", "H 0.90 1.04 0.51", "H -1.11 -0.15 0.98", "H -1.55 -2.63 0.96", "H 0.40 -4.15 0.77", "H 0.33 -2.45 2.48", "H 2.71 -0.54 1.59", "H 2.85 -2.95 1.16", "H 3.44 -1.37 -0.54", "H -2.82 -1.38 -0.37", "O -0.86 -3.43 -1.65", "O -3.70 0.85 -1.78", "O 2.22 -3.67 -1.68", "O 0.79 -1.45 -3.19", "O -2.26 -1.42 -3.19", "Ga 3.61 -0.08 -1.93", "Ga 0.56 0.45 -3.17", "O 2.03 0.81 -1.68", "O 4.86 -3.33 -1.61", "O 3.47 -1.37 -3.22", "O 5.19 0.58 -1.65", "Ga 0.72 -2.45 -4.78", "O 0.66 2.39 -3.19", "Ga -1.99 -3.35 -3.10", "O 6.63 -1.51 -3.17", "Ga -2.24 -0.42 -4.74", "O 0.79 -5.40 -3.38", "Ga 2.09 -5.50 -2.04", "O -0.62 0.45 -4.67", "Ga 3.73 -3.30 -3.09", "Ga 6.37 0.46 -3.09", "Ga 2.16 2.68 -2.05", "O -0.88 -3.33 -4.70"]}, "run_times": ["the ground state of a slab in VASP, in PBEsol and then r²SCAN and then HSE06, with its answer to a field (133 atoms): 3,148 s on 16 vCPUs (AMD EPYC).", "a core hole of a slab in VASP, in PBEsol and then r²SCAN and then HSE06, 7 runs (133 atoms): 1,430 to 2,989 s each on 16 vCPUs (AMD EPYC, Intel Xeon)."]}